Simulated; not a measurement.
{"formula": "Ta2MoO6", "space_group": "P-31m", "property": "phonon spectrum", "method": {"name": "harmonic phonons by finite displacements in r²SCAN+U", "program": "The DFT code for the forces and phonopy 4.13 for the interpolation, with our own scripts for the force constants and sums", "known_error": "In our tests of r²SCAN on magnetic insulators, mostly with a U, the highest optical frequency at Γ, without any longitudinal shift, was typically 1% from the measured one and at worst 35% (17 crystals), and the entropy, which lacks the spins' part, up to 22% too low (4)."}, "notes": ["The force constants are from frozen waves at 12 distinct wavevectors, on a superlattice that is at least 13 Å across.", "The k-mesh stands for a supercell 42 Å across, and not the 48 or more that we aim at in a metal, to keep within our limits on one calculation's memory and time.", "Its magnetic state has less symmetry than its space group, as has any distortion that comes with it, which can split modes, and where it makes two kinds of one named point, the softer is listed.", "The sums over the modes are given whether or not the crystal survives to each temperature, and leave out anharmonicity, thermal expansion and the spins' part.", "An instability between the calculated wavevectors could be missed, as could a weak one to a uniform strain.", "The Debye temperature is that of a Debye spectrum with the same mean frequency, and can lie far from the usual one, which rests on the sound waves.", "The dispersion's lines are in the reciprocal axes of the conventional cell, and run from Γ up to the wave that doubles the primitive cell. A point with * is interpolated, which is least sure for the lowest branches, and can make a real mode imaginary. The moments make some equivalent directions unlike. Each line is only one of those, and its indices don't say which. Without the LO–TO splitting, its longitudinal modes may be too low at ζ = 0, and any interpolated point is less sure.", "The values leave out spin–orbit coupling.", "The remaining notes are on the crystal's structure and ground state.", "The gap in r²SCAN+U may be too narrow, but a U on Mo or W can also open a gap in a crystal that is really a metal.", "r²SCAN+U can choose the wrong magnetic order, or give one to a crystal that really has none."], "caution": "Some of these results are doubtful; see the notes after them.", "values": {"has_imaginary_modes": false, "highest_frequency_cm-1": 724, "optical_frequencies_at_gamma_cm-1": [80, 202, 205, 218, 231, 232, 267, 284, 288, 298, 302, 401, 422, 425, 430, 468, 492, 495, 501, 621, 624, 633, 639, 714], "frequencies_at_zone_boundary_cm-1": {"L": [63, 85, 114, 142, 142, 189, 202, 225, 248, 254, 288, 313, 317, 329, 380, 423, 455, 466, 478, 489, 522, 523, 566, 636, 641, 654, 711], "M": [69, 99, 110, 132, 155, 203, 214, 217, 236, 252, 278, 279, 344, 362, 370, 389, 455, 459, 482, 512, 519, 550, 604, 608, 660, 682, 694], "A": [88, 92, 98, 123, 163, 185, 216, 227, 233, 260, 284, 286, 290, 330, 371, 433, 444, 456, 498, 514, 519, 584, 601, 604, 638, 688, 700]}, "dispersion_cm-1": {"(ζ, 0, 0)": {"ζ = 0": [0, 0, 0, 80, 202, 205, 218, 231, 232, 267, 284, 288, 298, 302, 401, 422, 425, 430, 468, 492, 495, 501, 621, 624, 633, 639, 714], "ζ = 1/4*": [52, 65, 93, 108, 170, 171, 225, 233, 243, 256, 265, 282, 316, 351, 390, 413, 441, 466, 483, 489, 506, 526, 602, 627, 628, 646, 705], "ζ = 1/2": [82, 90, 116, 131, 149, 178, 209, 217, 238, 244, 264, 283, 333, 361, 397, 415, 456, 464, 473, 486, 533, 575, 584, 625, 633, 652, 686]}, "(ζ, ζ, 0)": {"ζ = 0": [0, 0, 0, 80, 202, 205, 218, 231, 232, 267, 284, 288, 298, 302, 401, 422, 425, 430, 468, 492, 495, 501, 621, 624, 633, 639, 714], "ζ = 1/3*": [73, 103, 108, 131, 138, 195, 227, 230, 235, 237, 270, 286, 343, 350, 382, 392, 459, 464, 477, 517, 523, 531, 595, 619, 667, 674, 688], "ζ = 1/2": [69, 99, 110, 132, 155, 203, 214, 217, 236, 252, 278, 279, 344, 362, 370, 389, 455, 459, 482, 512, 519, 550, 604, 608, 660, 682, 694]}, "(0, 0, ζ)": {"ζ = 0": [0, 0, 0, 80, 202, 205, 218, 231, 232, 267, 284, 288, 298, 302, 401, 422, 425, 430, 468, 492, 495, 501, 621, 624, 633, 639, 714], "ζ = 1/4*": [55, 56, 81, 89, 191, 195, 218, 229, 238, 267, 286, 291, 299, 299, 391, 430, 440, 442, 489, 500, 521, 542, 602, 612, 646, 653, 716], "ζ = 1/2": [88, 92, 98, 123, 163, 185, 216, 227, 233, 260, 284, 286, 290, 330, 371, 433, 444, 456, 498, 514, 519, 584, 601, 604, 638, 688, 700]}}, "density_of_states": {"bin_width_cm-1": 40, "percent_of_modes": [0, 4, 8, 4, 6, 9, 8, 7, 5, 5, 3, 10, 8, 4, 4, 5, 7, 4, 0]}, "mean_frequency_cm-1": 365, "mean_frequency_by_element_cm-1": {"Ta": 167, "Mo": 215, "O": 456}, "debye_temperature_of_the_mean_frequency_K": 701, "widest_gap_cm-1": 0, "zero_point_energy_meV_per_atom": 67.9, "vibrational_free_energy_meV_per_atom": {"50 K": 68, "100 K": 66, "200 K": 58, "298 K": 42, "600 K": -42, "1000 K": -208}, "vibrational_entropy_J_per_K_mol_atoms": {"50 K": 1.2, "100 K": 4.5, "200 K": 12.0, "298 K": 18.7, "600 K": 33.6, "1000 K": 45.7}, "isochoric_heat_capacity_J_per_K_mol_atoms": {"50 K": 2.7, "100 K": 7.2, "200 K": 14.7, "298 K": 18.9, "600 K": 23.1, "1000 K": 24.2}, "isochoric_specific_heat_at_298_K_J_per_g_K": 0.307, "mean_on_site_force_constant_N_per_m": {"Ta": 431, "Mo": 294, "O": 218}, "rms_displacement_along_one_axis_at_298_K_Å": {"Ta": 0.06, "Mo": 0.055, "O": 0.072}, "rms_displacement_along_one_axis_at_0_K_Å": {"Ta": 0.028, "Mo": 0.031, "O": 0.052}, "rms_displacement_by_axis_at_298_K_Å": {"Ta": {"c": 0.067, "perpendicular to c": 0.057}, "Mo": {"c": 0.053, "perpendicular to c": 0.055}, "O": {"c": 0.074, "perpendicular to c": 0.071}}}, "structure": {"cell": {"a": 5.174, "c": 4.626}, "sites": [["Ta", "2c", "1/3", "2/3", 0], ["Mo", "1b", 0, 0, 0.5], ["O", "6k", 0.3443, 0, 0.2362]], "relaxed_in": "r²SCAN+U (U = 2.7 eV on Mo)", "starting_structure": "a calculated one from the Alexandria database"}, "ground_state": {"method": "r²SCAN+U", "program": "dft", "energy_above_hull_meV_per_atom": 143, "magnetic_order": "antiferromagnetic"}, "notes_on_the_results": {"notes": ["With so small a gap the electrons are smeared by 0.15 eV, as a metal's are, which can put some of them across it.", "The band gap in r²SCAN+U is too small for Born charges, so the LO–TO splitting is left out near Γ, and the top of each band of modes may be too low. So may the highest frequency, and any gap between the bands may be too wide or not be real.", "The zone's boundary is listed only where a wave doubles the cell. The softest mode there has 85% of its kinetic energy on Ta. Ta moves furthest.", "The spectrum has no gap wider than 6 cm⁻¹.", "The forces are those of its calculated antiferromagnetic order at 0 K.", "The remaining notes are on the crystal's structure and ground state.", "Another structure of this formula, one built by analogy with a form of CrTa₂O₆, in space group P4_2/mnm, lies 64 meV per atom below the crystal.", "The lowest calculated mixture of competing phases rests on the fitted energy of Mo, with which that metal's compounds are usually off by 0.1 eV for each of its atoms, and seldom by over 0.3. Alloys and other metal-rich compounds of Mo are left out in r²SCAN+U, and one of them might lower the mixture.", "In its magnetic order, a distortion strains the crystal by up to 1.6% and shifts atoms by up to 0.08 Å, which is averaged out in the structure that is given."]}, "run_times": {"this_property": ["r²SCAN+U single point, 142 runs (spin-polarised): from 32 s (18 atoms, 288 k-points) to 7.3 min (108 atoms, 48 k-points) on 16 vCPUs, summing to 6.7 h.", "phonopy, phonon spectrum and thermal properties from given force constants (9 atoms): 2 s on 4 vCPUs (AMD EPYC).", "phonopy, phonon density of states from given force constants (9 atoms): 2 s on 4 vCPUs (AMD EPYC).", "phonopy, phonon dispersion from given force constants (9 atoms): 2 s on 4 vCPUs (AMD EPYC).", "Together these used 107 vCPU-hours."]}}